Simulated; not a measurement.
{"formula": "NaTiSnCl6", "space_group": "C2/c", "property": "effective masses", "method": {"name": "r²SCAN+U+rVV10 without spin–orbit coupling or phonons, as the bare bands' conductivity masses, averaged over each edge's carriers at 300 K", "program": "The DFT code and BoltzTraP2 26.3.1"}, "notes": ["A carrier's mass is the harmonic mean over directions.", "The distance to the next band is the least at one k-point, among the states within 0.1 eV of the edge.", "The moments are held in their order, which a real crystal may have lost at 300 K. Another order, even of nearly the same energy, can halve or double a heavy mass.", "These masses can depend strongly on the U, and with the same U two codes differed by a quarter in one of our tests. Real carriers in such a crystal may hop as small polarons, which are left out.", "Coordinates of k are in the reciprocal axes of the conventional cell.", "The remaining notes are on the crystal's structure and ground state.", "The crystal's structure is within 0.1 Å of space group P-31c.", "In our tests on five chlorides and bromides, the gap in r²SCAN with a U was up to 1.5 eV too narrow.", "r²SCAN+U+rVV10 can choose the wrong magnetic order, or give one to a crystal that really has none.", "A U can give moments to a compound with one d electron that really has none, as it does the metal SrVO₃, and VO₂, whose ions really pair.", "With a U, an order of the d orbitals can distort a crystal far more than it really does."], "caution": "Some of these results are doubtful; see the notes after them.", "values": {"electron_mass_mₑ": 13, "electron_masses_by_direction_mₑ": {"at 12° from the normal to the bc plane": 6.3, "at 12° from c": 23, "along b": 42}, "electron_density_of_states_mass_mₑ": 8.5, "effective_density_of_conduction_states_at_300_K_per_cm3": 6.3e+20, "conduction_bottom_at": "zone-boundary point k = (0, 1, 0)", "distance_to_the_next_conduction_band_of_its_spin_eV": 0.07, "hole_mass_mₑ": 13, "hole_masses_by_direction_mₑ": {"along b": 7.5, "at 27° from [10−1]": 13, "at 4° from [101]": 32}, "hole_density_of_states_mass_mₑ": 9.7, "effective_density_of_valence_states_at_300_K_per_cm3": 7.6e+20, "valence_top_at": "zone-boundary point k = (0, 1, 0.5)", "distance_to_the_next_valence_band_of_its_spin_eV": 0.46}, "structure": {"cell": {"a": 6.699, "b": 11.525, "c": 11.831, "beta": 90.05}, "sites": [["Na", "4e", 0, 0.3333, 0.25], ["Ti", "4e", 0, 0.6666, 0.25], ["Sn", "4a", 0, 0, 0], ["Cl", "8f", 0.1439, 0.4833, 0.8704], ["Cl", "8f", 0.1544, 0.1866, 0.8695], ["Cl", "8f", 0.2002, 0.1696, 0.3695]], "relaxed_in": "r²SCAN+U+rVV10 (U = 1.4 eV on Ti)", "starting_structure": "a calculated one from the Alexandria database"}, "ground_state": {"method": "r²SCAN+U+rVV10", "program": "dft", "energy_above_hull_meV_per_atom": 36, "magnetic_order": "antiferromagnetic", "kind_of_order_is_decided_in_this_method": false}, "notes_on_the_results": {"notes": ["The valence band comes within 0.02 eV of its top at the zone-boundary point k = (0, 1, 0) too.", "The remaining notes are on the crystal's structure and ground state.", "The crystal's relaxation began in space group P-31c with 18 atoms in the primitive cell, and didn't keep that symmetry.", "The magnetic order is undecided, since the lowest states are too close to rank with confidence.", "The gap depends on the order: in r²SCAN+U+rVV10 and on the same k-points, another state, with a net moment of 1.0 μB per formula unit, has a gap that is 0.28 eV narrower."], "on_the_method": {"known_error": "We have no test on magnets or on bands as narrow as its electrons' and holes', whose masses depend strongly on the functional and the U, and whose real carriers often hop as small polarons."}}, "run_times": {"this_property": ["r²SCAN+U+rVV10 single point with band energies, 5 runs (18 atoms, 108 k-points, spin-polarised): from 36 s (bands at 1 k-point) to 3.2 min (bands at 240 k-points) on 16 vCPUs (Intel Xeon), summing to 10 min.", "BoltzTraP2, band interpolation and Boltzmann transport (18 atoms, 8 bands, 243 irreducible k-points): 4 s on 4 vCPUs (AMD EPYC).", "Together these used 2.8 vCPU-hours."]}}